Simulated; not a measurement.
{"formula": "Pd3SnO6", "space_group": "Cmmm", "property": "band gap", "method": {"name": "HSE06, without phonons or spin–orbit coupling", "program": "dft", "known_error": "In our tests HSE06 left no gap in two magnets that are measured to have one of about 1 eV or more."}, "notes": ["The calculation keeps the crystal's symmetry, so it could miss a gap that needs orbitals or charges to order, or atoms to pair.", "Spin–orbit coupling, which is left out, can open a gap in a partly filled 4d or 5d shell.", "The remaining notes are on the crystal's structure and ground state.", "Without a U, r²SCAN can turn an insulating oxide or halide with moments into a metal.", "r²SCAN can give a metal moments that are too large, or that the real one lacks, and can choose the wrong order."], "values": {"band_gap_eV": 0.0, "sizes_of_the_largest_moments_within_atomic_spheres_μB": {"Pd": 0.7}}, "structure": {"cell": {"a": 6.995, "b": 10.01, "c": 3.34}, "sites": [["Pd", "2a", 0, 0, 0], ["Pd", "4f", 0.25, 0.25, 0.5], ["Sn", "2b", 0.5, 0, 0], ["O", "4j", 0, 0.3648, 0.5], ["O", "8p", 0.2162, 0.1258, 0]], "relaxed_in": "r²SCAN", "starting_structure": "a calculated one from the Alexandria database"}, "ground_state": {"method": "r²SCAN", "program": "dft", "energy_above_hull_meV_per_atom": 114, "band_gap_eV": 0.0, "band_gap_with_spin_orbit_eV": 0.0, "magnetic_order": "antiferromagnetic"}, "run_times": {"this_property": ["HSE06 single point with band energies, 2 runs (20 atoms, 72 k-points, bands at 9 k-points, spin-polarised): 64 s to 3.1 min each on 16 vCPUs.", "PBEsol+U single point, 4 runs (20 atoms, 18 k-points, spin-polarised): 22 to 77 s each on 4 vCPUs (Intel Xeon), summing to 2.5 min.", "PBEsol+U search for the lowest filling of the orbitals (20 atoms, 18 k-points, spin-polarised, light settings): 1.8 min on 4 vCPUs (Intel Xeon).", "Together these used 84 vCPU-minutes."]}}